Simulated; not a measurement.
{"formula": "KAc2RuO5", "space_group": "P4/mbm", "property": "Bader charges", "method": {"name": "r²SCAN, with Bader's analysis of the density", "program": "our DFT code", "known_error": "In our tests on over 100 crystals, our DFT code's and VASP's mean charges of an element differed by 0.01 e in the median, and by about 0.3 e at most, in perchlorates, where our DFT code's match a calculation with all the electrons."}, "notes": ["Sites are numbered by element in the order of the structure's list, and are given only where an element's atoms differ by 0.05 e or more.", "A Bader charge is not an oxidation state: in a salt it's usually smaller, and in an alloy it also counts how the atoms share the space.", "Our own script averages the atoms' charges, and gives any maximum of the density on a bond between two like atoms of a non-metal or metalloid to those atoms.", "The values leave out spin–orbit coupling.", "The remaining notes are on the crystal's structure and ground state.", "The magnetic orders were compared without spin–orbit coupling, which is strong on Ru, and can change which is lowest.", "r²SCAN can choose the wrong magnetic order, or give one to a crystal that really has none."], "caution": "The crystal's structure or ground state is in some doubt; see the notes after the results.", "structure": {"cell": {"a": 7.23, "c": 5.91}, "sites": [["K", "2a", 0, 0, 0], ["Ac", "4h", 0.1806, 0.6806, 0.5], ["Ru", "2d", 0, 0.5, 0], ["O", "2b", 0, 0, 0.5], ["O", "8k", 0.3712, 0.8712, 0.2412]], "relaxed_in": "r²SCAN", "starting_structure": "a calculated one from the Alexandria database"}, "values": {"mean_charges_e": {"K": 0.84, "Ac": 2.23, "Ru": 1.3, "O": -1.32}, "charges_of_unlike_sites_e": {"O1": -1.47, "O2": -1.28}, "mean_basin_volumes_Å3": {"K": 19.6, "Ac": 20.9, "Ru": 18.9, "O": 14.8}}, "ground_state": {"method": "r²SCAN", "program": "our DFT code", "energy_above_hull_meV_per_atom": 17, "magnetic_order": "antiferromagnetic"}, "notes_on_the_results": {"notes": ["The remaining notes are on the crystal's structure and ground state.", "Without a U, the gap in r²SCAN of a compound with moments on an open d shell can be several times too narrow."]}, "run_times": {"this_property": ["Our DFT code, r²SCAN single point with Bader charges (36 atoms, 64 k-points, spin-polarised): 46 s on 16 vCPUs (Intel Xeon)."]}}